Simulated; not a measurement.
{"formula": "Ti2Te3", "space_group": "C2/m", "property": "magnetic ordering temperature, exchange couplings and magnons", "method": {"name": "r²SCAN linear response, with a classical Monte Carlo", "program": "The DFT code and UppASD 6.0.2"}, "notes": ["These values belong to the calculated collinear order, which may well not be the real one, and another order would have others.", "The spins are turned slightly, with all the electrons free to relax, and the energy is mapped on E = −Σ J e·e over pairs of unit vectors, so a positive J favours parallel spins.", "The Curie–Weiss temperature is much rougher than an ordering temperature, and can have the wrong sign where couplings compete.", "A coupling's neighbours are the number of such pairs that an atom of its first site has, on average.", "An element's sites are numbered as they come in the structure.", "The values leave out spin–orbit coupling.", "The remaining notes are on the crystal's structure and ground state.", "r²SCAN can give a metal moments that are too large, or that the real one lacks, and can choose the wrong order."], "caution": "Some of these results are doubtful; see the notes after them.", "structure": {"cell": {"a": 14.69, "b": 3.898, "c": 10.679, "beta": 122.88}, "sites": [["Ti", "4i", 0.1457, 0, 0.3588], ["Ti", "4i", 0.2518, 0, 0.1381], ["Te", "4i", 0.1019, 0, 0.8307], ["Te", "4i", 0.3641, 0, 0.4646], ["Te", "4i", 0.3797, 0, 0.8453]], "relaxed_in": "r²SCAN", "starting_structure": "a calculated one from the Alexandria database"}, "values": {"curie_temperature_K": 341, "mean_field_temperature_K": 559, "curie_weiss_temperature_K": 548, "model_keeps_the_order": true, "magnon_bandwidth_meV": 564, "mean_spins_with_what_they_induce_μB": {"Ti1": 0.97, "Ti2": 1.01}, "chief_couplings": [{"pair": "Ti1–Ti2", "distance_Å": 3.46, "neighbours": 1, "J_meV": 12.9}, {"pair": "Ti1–Ti2", "distance_Å": 5.11, "neighbours": 2, "J_meV": 2.8}, {"pair": "Ti1–Ti2", "distance_Å": 5.21, "neighbours": 2, "J_meV": 5.0}, {"pair": "Ti1–Ti2", "distance_Å": 5.29, "neighbours": 2, "J_meV": 4.0}, {"pair": "Ti1–Ti1", "distance_Å": 3.5, "neighbours": 2, "J_meV": 37.3}, {"pair": "Ti1–Ti1", "distance_Å": 3.9, "neighbours": 2, "J_meV": 2.6}, {"pair": "Ti1–Ti1", "distance_Å": 6.44, "neighbours": 1, "J_meV": 6.1}, {"pair": "Ti1–Ti1", "distance_Å": 6.44, "neighbours": 1, "J_meV": 1.1}, {"pair": "Ti2–Ti2", "distance_Å": 3.51, "neighbours": 2, "J_meV": 58.1}, {"pair": "Ti2–Ti2", "distance_Å": 3.9, "neighbours": 2, "J_meV": -1.3}]}, "ground_state": {"method": "r²SCAN", "program": "dft", "energy_above_hull_meV_per_atom": 24, "magnetic_order": "ferromagnetic"}, "notes_on_the_results": {"notes": ["In this calculation it is a metal.", "All of one atom's couplings add up to: Ti1 +124, Ti2 +158 meV. The model fades them out between 12 and 24 Å, and each sum is of the faded ones, though the chief couplings are given whole.", "In the model this order is stable against every small turn, so no spiral, canting or other order lies lower.", "Moments this small change their size as they turn, which the model leaves out, so the temperatures may be wrong by a factor of two or more.", "The magnons are from linear spin-wave theory without anisotropy, and the stiffness D of ħω = Dq² is 600 meV Å², the geometric mean of three principal values that run from 330 to 960. That is an exchange stiffness A of 3.7 pJ/m. But the long waves depend too much on distant couplings for that to be given as a value. The higher magnons would be broadened by the electrons' spin flips. The model holds these small moments at a fixed size, so its magnons may be far off.", "The response is on a k-mesh of 400 points, with a smearing of 0.1 eV.", "A metal's distant couplings converge slowly. In our test on 142 metals of up to 16 atoms, by the force theorem, a k-mesh 1.5 times as fine, with the couplings faded out by 36 Å, changed the mean-field temperature by a median 1%. It changed those stiffnesses and magnon speeds that we would give as values by a median 3%, and one in ten by over 14%, and it reversed the order's stability against small turns in 9 of the metals.", "The remaining notes are on the crystal's structure and ground state.", "Another structure of this formula, one built by analogy with a form of Ti₂Se₃, in space group P-31c, lies 18 meV per atom below the crystal."]}, "run_times": {"this_property": ["r²SCAN single point (10 atoms, 81 k-points, spin-polarised, light settings): 21 s on 4 vCPUs (Intel Xeon).", "r²SCAN single point with exchange couplings (10 atoms, 400 k-points, spin-polarised): 9.9 min on 16 vCPUs (Intel Xeon).", "UppASD, classical Heisenberg Monte Carlo temperature scan with the model's ground state and spin waves (4 spins and 1,821 couplings per cell, supercells of some thousands of spins): 8.1 min on 2 vCPUs (AMD EPYC).", "Together these used 2.9 vCPU-hours."]}}